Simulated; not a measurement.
{"formula": "NbFeB2", "space_group": "Pnma", "property": "relaxed structure and formation energy", "method": {"name": "r²SCAN", "program": "dft", "known_error": "On magnetic metals in our tests, it missed measured formation enthalpies by 0.08 eV per atom and volumes by 2% on average. Its competing phases and elements may have used any of our builds. Put on one zero, their energies agreed within 0.13 meV per atom in nine of ten, but about one magnetic run in fifty ended in another state."}, "notes": ["A learned potential took the relaxation's first steps, and DFT finished it. No distortion of lower symmetry was looked for, except any that an order of spins or orbitals brings, so the crystal may be unstable against one.", "The hull is built from a list of measured and predicted phases of these elements, in the same method. Most of those were relaxed by a learned potential and then loosely by DFT, which in a few left the potential's cell as it was.", "In our tests the cohesive energies of 22 transition metals missed by 0.4 eV per atom on average, and a compound carries its elements' errors in proportion.", "The states at the Fermi level are averaged over about 0.1 eV.", "A label such as B1 counts that element's sites, in the structure's order.", "The formation energy is relative to bcc Nb, ferromagnetic bcc Fe and α-rhombohedral B.", "Our list of phases has no other structure of this formula, so none was compared.", "r²SCAN puts the magnetic metals Cr, Fe and Co too low in energy beside many of their compounds, so one that has been made can seem unstable, most of all where that element is among its competing phases. In our tests, the formation energies of CoSb, Co₂P, Zr₂Co, HfCo₂, FeGe, FeSi and Cr₃Si lay about 0.1 to 0.2 eV per atom above measured ones, but those of Pt's alloys with Cr or Fe (CrPt₃, FePt, FePt₃ and Fe₃Pt) lay about as far below.", "r²SCAN can give a metal moments that are too large, or that the real one lacks, and can choose the wrong order."], "values": {"formation_energy_eV_per_atom": -0.591, "energy_above_hull_meV_per_atom": 12, "cohesive_energy_eV_per_atom": 6.46, "band_gap_eV": 0.0, "states_at_fermi_level_per_eV_per_atom": 0.21, "unenhanced_sommerfeld_coefficient_mJ_per_K2_per_mol_of_atoms": 0.5, "density_g_per_cm3": 7.22, "volume_Å3_per_atom": 9.8, "magnetic_order": "antiferromagnetic", "kind_of_order_is_decided_in_this_method": true, "net_moment_μB_per_formula_unit": 0.0, "dimensions_of_bonding": 3, "is_polar": false, "nearest_neighbours_Å": {"B–B": 1.8, "Fe–B": 2.07, "Nb–B": 2.42}, "neighbours": {"Nb": "9 B at 2.42 to 2.55 Å, 5 Fe (2 at 2.73, 2 at 2.78 and 1 at 2.98 Å) and 4 Nb (2 at 3.08 and 2 at 3.18 Å)", "Fe": "5 B at 2.07 to 2.21 Å, 2 Fe at 2.37 Å and 5 Nb (2 at 2.73, 2 at 2.78 and 1 at 2.98 Å)", "B1": "2 B at 1.80 Å (118° apart), 2 Fe at 2.07 and 2.12 Å and 5 Nb (2 at 2.42, 1 at 2.52 and 2 at 2.55 Å)", "B2": "2 B at 1.80 Å (118° apart), 3 Fe (2 at 2.15 and 1 at 2.21 Å) and 4 Nb (1 at 2.42, 2 at 2.44 and 1 at 2.49 Å)"}, "lowest_mixture_of_other_formulas": [{"formula": "Nb2B3", "space_group": "Cmcm", "share_of_atoms": 0.625, "formation_energy_eV_per_atom": -0.819, "structure_is_from": "the Materials Project"}, {"formula": "Fe2B", "space_group": "I4/mcm", "share_of_atoms": 0.375, "formation_energy_eV_per_atom": -0.243, "structure_is_from": "the Materials Project"}], "energy_above_that_mixture_meV_per_atom": 12}, "structure": {"cell": {"a": 6.159, "b": 3.077, "c": 8.272}, "sites": [["Nb", "4c", 0.1352, 0.25, 0.1345], ["Fe", "4c", 0.4911, 0.25, 0.891], ["B", "4c", 0.165, 0.25, 0.8308], ["B", "4c", 0.2493, 0.25, 0.4231]], "relaxed_in": "r²SCAN", "before_relaxation": {"source": "a calculated one, made by putting other elements into a structure from the Materials Project or the Crystallography Open Database and relaxing it with the learned potential PET-OMat", "space_group": "Pnma", "cell": {"a": 6.128, "b": 3.077, "c": 8.309}, "sites": [["Nb", "4c", 0.1396, 0.25, 0.1318], ["Fe", "4c", 0.4898, 0.25, 0.8895], ["B", "4c", 0.1647, 0.25, 0.8287], ["B", "4c", 0.2412, 0.25, 0.4214]]}}, "notes_on_the_results": {"notes": ["The relaxed crystal is itself among the listed phases, one built by analogy with a form of NbNiB₂.", "It has no gap, as the valence and conduction bands overlap, by at least 0.43 eV."]}, "run_times": {"relaxation_and_ground_state": ["The learned potential PET-OMat, first guess at the structure, which DFT may not use (16 atoms): 14 s on 4 vCPUs (AMD EPYC).", "r²SCAN single point, 2 runs (16 atoms): 11 s (300 k-points, light settings) and 17 s (60 k-points, spin-polarised) on 4 vCPUs (AMD EPYC).", "r²SCAN single point, 23 runs (spin-polarised): from 9 s (16 atoms, 336 k-points, light settings) to 32 s (32 atoms, 160 k-points, light settings) on 16 vCPUs (AMD EPYC), summing to 6.7 min.", "r²SCAN relaxation, 3 runs (16 atoms, 270 k-points, spin-polarised): from 21 s (7 steps) to 36 s (8 steps) on 16 vCPUs (AMD EPYC), summing to 80 s.", "r²SCAN single point with band energies, 3 runs (16 atoms, 560 k-points, spin-polarised): from 23 s (bands at 20 k-points) to 37 s (bands at 373 k-points) on 16 vCPUs (AMD EPYC), summing to 84 s.", "Together these used 2.6 vCPU-hours."]}}